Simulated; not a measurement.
{"formula": "C14H13Ag2NO5P2", "space_group": "P-1", "property": "orbital make-up of the electronic states", "method": {"name": "r²SCAN+rVV10, with Löwdin's projections of the states", "program": "our DFT code", "known_error": "In our tests on 61 crystals, our DFT code and VASP agreed within 0.05 eV on a centre and 1 point on a share nine times in ten, but another choice of orbitals often changes a share by 10 to 60% of itself, and typically moves a centre by 0.1 eV, or by 0.3 for an early metal's d and 0.7 for a metal's p."}, "notes": ["Our DFT code projects the states on free atoms' orbitals, made orthogonal by Löwdin's method, and our own script averages over energy, so counts and shares are approximate.", "A shell's centre is the mean energy of the middle 80% of its filled states, over all its element's atoms, and its marks are the means around their 10% and 90% points. Its count includes its share of the bonds, so a formally empty shell has one too.", "Energies are from the valence-band top, and states are counted down to −12 eV. A shell may have gaps between its marks, so its centre is a mean and needn't be a level. Weight in a distant band can pull a mark far out, and the centre too.", "The shares of the highest filled and the lowest empty state are means over any states that are degenerate with them. Those within 0.3 eV can differ, since a flatter band nearby can outweigh that state.", "The remaining notes are on the crystal's structure and ground state.", "r²SCAN+rVV10 puts Cu's and Ag's filled d levels too high, so such a compound's gap is typically 0.6 to 1.1 eV too narrow, and can close."], "caution": "Some of these results are doubtful; see the notes after them.", "values": {"filled_shells": {"Ag 4d": {"electrons_per_atom": 9.9, "centre_eV": -1.58, "lower_mark_eV": -3.6, "upper_mark_eV": -0.4}, "C 2p": {"electrons_per_atom": 2.9, "centre_eV": -4.81, "lower_mark_eV": -9.3, "upper_mark_eV": -1.3}, "P 3p": {"electrons_per_atom": 1.3, "centre_eV": -6.27, "lower_mark_eV": -10.4, "upper_mark_eV": -2.8}, "O 2p": {"electrons_per_atom": 5.0, "centre_eV": -3.82, "lower_mark_eV": -7.3, "upper_mark_eV": -1.1}, "N 2p": {"electrons_per_atom": 3.6, "centre_eV": -4.42, "lower_mark_eV": -6.5, "upper_mark_eV": -2.8}, "H 1s": {"electrons_per_atom": 0.7, "centre_eV": -5.83, "lower_mark_eV": -9.5, "upper_mark_eV": -3.1}}, "shares_within_0.3_eV_of_the_valence_band_top_percent": {"Ag 4d": 67, "O 2p": 23, "C 2p": 3, "P 3p": 1, "N 2p": 1, "the rest": 4}, "shares_within_0.3_eV_of_the_conduction_band_bottom_percent": {"O 2p": 13, "C 2p": 6, "Ag 4d": 5, "P 3p": 1, "H 1s": 1, "N 2p": 1, "the rest": 74}, "shares_of_the_highest_filled_state_percent": {"Ag 4d": 64, "O 2p": 26, "C 2p": 4, "P 3p": 2, "the rest": 4}, "shares_of_the_lowest_empty_state_percent": {"O 2p": 12, "Ag 4d": 5, "C 2p": 5, "H 1s": 1, "P 3p": 1, "the rest": 75}}, "structure": {"cell": {"a": 5.807, "b": 10.892, "c": 12.771, "alpha": 82.4, "beta": 85.63, "gamma": 85.89}, "sites": [["Ag", "2i", 0.1865, 0.4695, 0.4218], ["Ag", "2i", 0.2566, 0.7054, 0.479], ["C", "2i", 0.0273, 0.3289, 0.1255], ["C", "2i", 0.0689, 0.7058, 0.0484], ["C", "2i", 0.0906, 0.2871, 0.0284], ["C", "2i", 0.1773, 0.0866, 0.7305], ["C", "2i", 0.1997, 0.6243, 0.8536], ["C", "2i", 0.2462, 0.9686, 0.7775], ["C", "2i", 0.2629, 0.1487, 0.4092], ["C", "2i", 0.2612, 0.017, 0.439], ["C", "2i", 0.2928, 0.6564, 0.0287], ["C", "2i", 0.3161, 0.1858, 0.7325], ["C", "2i", 0.3586, 0.6173, 0.9311], ["C", "2i", 0.4086, 0.9521, 0.1701], ["C", "2i", 0.4519, 0.9496, 0.8282], ["C", "2i", 0.4744, 0.8344, 0.2191], ["P", "2i", 0.2217, 0.3356, 0.6692], ["P", "2i", 0.2979, 0.5782, 0.7276], ["O", "2i", 0.0376, 0.6589, 0.3361], ["O", "2i", 0.1234, 0.627, 0.6478], ["O", "2i", 0.2893, 0.4266, 0.7495], ["O", "2i", 0.3594, 0.3654, 0.564], ["O", "2i", 0.4554, 0.3922, 0.2975], ["N", "2i", 0.2587, 0.9113, 0.4634], ["H", "2i", 0.018, 0.7382, 0.124], ["H", "2i", 0.0143, 0.1027, 0.6933], ["H", "2i", 0.1515, 0.3252, 0.1855], ["H", "2i", 0.1037, 0.1848, 0.3724], ["H", "2i", 0.1383, 0.8916, 0.7764], ["H", "2i", 0.2653, 0.2491, 0.0117], ["H", "2i", 0.2775, 0.1949, 0.4792], ["H", "2i", 0.2483, 0.9671, 0.1305], ["H", "2i", 0.3624, 0.7586, 0.2206], ["H", "2i", 0.4101, 0.1718, 0.3537], ["H", "2i", 0.4167, 0.6483, 0.089], ["H", "2i", 0.5025, 0.8576, 0.866], ["H", "2i", 0.5344, 0.5813, 0.9144]], "relaxed_in": "r²SCAN+rVV10", "starting_structure": "a measured one from the Crystallography Open Database"}, "ground_state": {"method": "r²SCAN+rVV10", "program": "our DFT code", "energy_above_hull_meV_per_atom": 198, "magnetic_order": "none"}, "notes_on_the_results": {"notes": ["What a shell has below the lowest energy that is counted, as in the 2s bands of N, O and F, is left out, so its count can be short. That limit may run through a band here, so the marks and centres of P 3p may depend on it.", "The rest of the states lies in shells that aren't named, such as most elements' outer s, or in no orbital, as between the atoms. At the conduction-band bottom it is so large that the named shells are a poor description. Most metals' empty p shells aren't projected on, so their neighbours' counts and shares take in part of that weight.", "The remaining notes are on the crystal's structure and ground state.", "The crystal's relaxation moved far from the starting structure.", "Its volume ends 6% smaller than in the measured structure from which it began. The calculation leaves out thermal and zero-point expansion."]}, "run_times": {"this_property": ["Our DFT code, r²SCAN+rVV10 single point with density of states (74 atoms, 45 k-points, 300-point k-mesh for the density of states): 5.9 min on 16 vCPUs (AMD EPYC)."]}}